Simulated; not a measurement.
{"material": "amorphous Lu₀.₈Si₀.₂O₁.₆ on GaAs", "family": "amorphous insulators on silicon, germanium and other cubic channels", "design": {"channel": "GaAs", "host": "Lu", "guest": "Si", "share": 0.2, "nitrogen": 0}, "what": "one periodic stack of amorphous Lu₀.₈Si₀.₂O₁.₆ and GaAs(001), with two interfaces", "formula": "Ga48Lu40As40O92Si10", "method": "A stack is periodic, with two abrupt interfaces on GaAs(001), and has no native oxide, interlayer, hydrogen or fixed charge. Both of the channel's faces end in Ga. The insulator has just enough extra anions to take the electrons of the faces' cut bonds. The insulator was melted and quenched between the faces by the learned potential PET-MAD, with every mass set to 25 u, under restraints that keep the channel whole, its back bonds free of anions, the anions apart and the film unpolarised. Then r²SCAN relaxed it for up to about eight steps at one k-point, with the channel's inner planes held, and lined up the two sides by the potentials at their atoms. The insulator's edges are medians over 6 cells of the glass alone, which PET-MAD quenched and r²SCAN relaxed. They are from PBE0 with 1/ε∞ of exact exchange, in one snapshot of PET-MAD's zero-point and 300 K vibrations. The channel's edges are HSE06's at r²SCAN's lattice, with the valence edge raised as spin–orbit coupling raises r²SCAN's. The code is our DFT code, but for the channel's lattice and spin–orbit shift and the glass's ε∞, which are VASP's.", "check_against_measurements": {"summary": "This method failed its check, against internal photoemission from one group on 12 channels and photoemission from seven groups on silicon. Between channels, a change in the insulator's conduction edge over the channel's valence edge was 0.68 eV off (root mean square), where 0.5 was allowed and predicting no change gives 0.70. A change of insulator was 0.69 eV off for electrons, against 0.64, and 0.87 for holes, against 0.92. Without silica, both were about twice as far off as predicting no change. Against internal photoemission, the conduction edges of insulators other than silica lay 0.5 eV too low on silicon, on average, and 0.5 eV too high on germanium. Barriers for holes were 0.7 eV too high on average, and Al₂O₃'s and HfO₂'s on silicon 0.9 to 2.3 eV too high. Nine of the alloy channels weren't compared, SiGe among them. The channel's gap, which the barrier for electrons subtracts, is unchecked, as are the density, the permittivity and the bonds.", "properties": {}}, "caveats": ["The potential feels no long-range field, and it sets where the ions near the interface end up, and so the interface's dipole. Melting eight pairs again in r²SCAN moved their mean barriers by up to 0.7 eV, and the standard errors leave that out.", "A stack has a gap if r²SCAN gives it over 0.3 eV at its one k-point. The others are averaged in, and the mean is unsound if they are the majority.", "By our own rule, a cell is partly crystallised if its cations' strongest Bragg peak is over half a perfect crystal's. Glassy ones have 0.15 to 0.4 of it, and some lie between.", "The hybrid's gaps of these glasses can miss those of real films by about 2 eV either way. Silica's is 9.9 eV against a measured 8.9 (Afanas'ev and Stesmans, 2000)."], "this_stack": {"electron_barrier_ev": 1.488, "hole_barrier_ev": 3.373, "r2scan_gap_at_one_k_point_ev": 1.709}, "mean_of_all_stacks": {"electron_barrier_ev": 2.01, "hole_barrier_ev": 2.85, "percent_with_a_gap": 100.0}, "partly_crystallised": false, "strongest_bragg_peak_of_the_cations": 0.267, "mean_atom_of_the_channel_faces": {"bonds_to_insulator_anions": 2.0, "bonds_to_insulator_cations": 0.0, "bonds_along_the_face": 0.0, "share_with_under_four_bonds": 0.062}, "largest_force_left_ev_angstrom": 0.125, "quench_ps": 14.1, "structure_from_learned_potential": {"lattice_angstrom": [[11.336, 0.0, 0.0], [0.0, 11.336, 0.0], [0.0, 0.0, 31.746]], "sites_fractional": [["Ga", 0.031, 0.0256, 0.4529], ["Ga", 0.2266, 0.216, 0.4383], ["Ga", 0.0184, 0.5343, 0.4535], ["Ga", 0.2383, 0.7427, 0.445], ["Ga", 0.5414, 0.0298, 0.453], ["Ga", 0.7382, 0.239, 0.4404], ["Ga", 0.5445, 0.5212, 0.4517], ["Ga", 0.737, 0.747, 0.4437], ["As", 0.1215, 0.3812, 0.407], ["As", 0.3908, 0.1244, 0.4042], ["As", 0.1362, 0.8873, 0.4002], ["As", 0.3875, 0.6239, 0.4081], ["As", 0.6265, 0.3804, 0.3997], ["As", 0.8857, 0.1228, 0.4025], ["As", 0.621, 0.8823, 0.4009], ["As", 0.8866, 0.6369, 0.4029], ["Ga", 0.0003, 0.2525, 0.3577], ["Ga", 0.2593, 0.0027, 0.3561], ["Ga", 0.0093, 0.7605, 0.3573], ["Ga", 0.2561, 0.5008, 0.3603], ["Ga", 0.5019, 0.2554, 0.3565], ["Ga", 0.7555, 0.001, 0.3575], ["Ga", 0.4987, 0.7515, 0.3579], ["Ga", 0.7582, 0.5066, 0.358], ["As", 0.125, 0.125, 0.3125], ["As", 0.375, 0.375, 0.3125], ["As", 0.125, 0.625, 0.3125], ["As", 0.375, 0.875, 0.3125], ["As", 0.625, 0.125, 0.3125], ["As", 0.875, 0.375, 0.3125], ["As", 0.625, 0.625, 0.3125], ["As", 0.875, 0.875, 0.3125], ["Ga", 0.0, 0.0, 0.2678], ["Ga", 0.25, 0.25, 0.2678], ["Ga", 0.0, 0.5, 0.2678], ["Ga", 0.25, 0.75, 0.2678], ["Ga", 0.5, 0.0, 0.2678], ["Ga", 0.75, 0.25, 0.2678], ["Ga", 0.5, 0.5, 0.2678], ["Ga", 0.75, 0.75, 0.2678], ["As", 0.125, 0.375, 0.2232], ["As", 0.375, 0.125, 0.2232], ["As", 0.125, 0.875, 0.2232], ["As", 0.375, 0.625, 0.2232], ["As", 0.625, 0.375, 0.2232], ["As", 0.875, 0.125, 0.2232], ["As", 0.625, 0.875, 0.2232], ["As", 0.875, 0.625, 0.2232], ["Ga", 0.0, 0.25, 0.1785], ["Ga", 0.25, 0.0, 0.1785], ["Ga", 0.0, 0.75, 0.1785], ["Ga", 0.25, 0.5, 0.1785], ["Ga", 0.5, 0.25, 0.1785], ["Ga", 0.75, 0.0, 0.1785], ["Ga", 0.5, 0.75, 0.1785], ["Ga", 0.75, 0.5, 0.1785], ["As", 0.125, 0.125, 0.1339], ["As", 0.375, 0.375, 0.1339], ["As", 0.125, 0.625, 0.1339], ["As", 0.375, 0.875, 0.1339], ["As", 0.625, 0.125, 0.1339], ["As", 0.875, 0.375, 0.1339], ["As", 0.625, 0.625, 0.1339], ["As", 0.875, 0.875, 0.1339], ["Ga", 0.9957, 0.0027, 0.0904], ["Ga", 0.241, 0.2572, 0.0898], ["Ga", 0.9909, 0.5091, 0.086], ["Ga", 0.2432, 0.7546, 0.0888], ["Ga", 0.4913, 0.0076, 0.0896], ["Ga", 0.7409, 0.2594, 0.0881], ["Ga", 0.5009, 0.5007, 0.0891], ["Ga", 0.7472, 0.7522, 0.087], ["As", 0.1029, 0.3678, 0.0436], ["As", 0.3747, 0.1453, 0.0453], ["As", 0.1221, 0.8882, 0.0439], ["As", 0.364, 0.6173, 0.0473], ["As", 0.6269, 0.3936, 0.0377], ["As", 0.8533, 0.1174, 0.0477], ["As", 0.6005, 0.8702, 0.0457], ["As", 0.8745, 0.6456, 0.0357], ["Ga", 0.9785, 0.2269, 0.0009], ["Ga", 0.2271, 0.0446, 0.0037], ["Ga", 0.9731, 0.8137, 0.9925], ["Ga", 0.2501, 0.4778, 0.0049], ["Ga", 0.4764, 0.2864, 0.997], ["Ga", 0.73, 0.986, 0.0032], ["Ga", 0.486, 0.733, 0.0006], ["Ga", 0.7209, 0.5541, 0.9898], ["O", 0.1171, 0.9649, 0.8803], ["Lu", 0.2725, 0.6605, 0.6144], ["O", 0.6701, 0.0638, 0.7871], ["O", 0.4067, 0.2643, 0.5769], ["Lu", 0.7909, 0.395, 0.8137], ["O", 0.8548, 0.2776, 0.6648], ["Lu", 0.4944, 0.663, 0.9066], ["Lu", 0.0911, 0.9053, 0.6205], ["Lu", 0.7627, 0.4878, 0.5134], ["O", 0.1547, 0.9666, 0.7928], ["O", 0.3248, 0.8074, 0.7617], ["O", 0.7452, 0.0244, 0.5563], ["O", 0.6793, 0.6085, 0.4676], ["O", 0.8487, 0.5594, 0.5831], ["Lu", 0.7166, 0.192, 0.9195], ["O", 0.6202, 0.0834, 0.8724], ["Lu", 0.4715, 0.4896, 0.6672], ["O", 0.1003, 0.1278, 0.9807], ["O", 0.6, 0.6506, 0.9698], ["Lu", 0.8824, 0.9242, 0.5203], ["O", 0.0691, 0.719, 0.8192], ["O", 0.486, 0.9726, 0.5038], ["O", 0.1074, 0.2187, 0.8803], ["O", 0.9866, 0.0956, 0.6825], ["Lu", 0.1971, 0.6552, 0.7211], ["O", 0.8212, 0.4866, 0.7582], ["Lu", 0.4665, 0.0558, 0.9178], ["Lu", 0.2497, 0.8528, 0.9236], ["Lu", 0.4821, 0.7572, 0.722], ["O", 0.9959, 0.5313, 0.9126], ["O", 0.8201, 0.5506, 0.8553], ["Si", 0.2219, 0.905, 0.7541], ["Lu", 0.622, 0.2364, 0.7207], ["O", 0.0096, 0.4277, 0.6345], ["Lu", 0.2365, 0.0732, 0.8451], ["Lu", 0.6271, 0.8951, 0.5393], ["O", 0.9115, 0.2471, 0.8325], ["O", 0.7758, 0.5061, 0.9378], ["O", 0.6073, 0.7871, 0.8736], ["O", 0.9546, 0.4888, 0.5045], ["Si", 0.4158, 0.0446, 0.7475], ["O", 0.9542, 0.247, 0.5736], ["O", 0.422, 0.684, 0.6613], ["Lu", 0.5375, 0.1772, 0.8206], ["O", 0.706, 0.3555, 0.5672], ["O", 0.6297, 0.3199, 0.7789], ["Lu", 0.7485, 0.8912, 0.9106], ["O", 0.8544, 0.719, 0.9084], ["O", 0.7893, 0.3259, 0.4857], ["O", 0.8891, 0.2215, 0.9517], ["Si", 0.2982, 0.3367, 0.5959], ["Si", 0.5619, 0.4301, 0.8564], ["Lu", 0.5851, 0.7292, 0.625], ["Lu", 0.5241, 0.408, 0.5659], ["O", 0.3642, 0.9337, 0.8766], ["O", 0.1567, 0.687, 0.8967], ["Si", 0.0559, 0.284, 0.8371], ["O", 0.9308, 0.7669, 0.6182], ["O", 0.3726, 0.6811, 0.8544], ["Lu", 0.4431, 0.8337, 0.8266], ["O", 0.1585, 0.1219, 0.4783], ["Si", 0.1346, 0.5612, 0.9213], ["O", 0.1152, 0.6054, 0.5808], ["Lu", 0.1971, 0.5815, 0.8328], ["O", 0.3774, 0.1755, 0.8751], ["O", 0.0314, 0.5892, 0.7165], ["O", 0.1162, 0.8394, 0.7295], ["O", 0.1326, 0.638, 0.4723], ["O", 0.6614, 0.3268, 0.8647], ["O", 0.5053, 0.9552, 0.7238], ["Lu", 0.0112, 0.8028, 0.8778], ["O", 0.2379, 0.5167, 0.6747], ["O", 0.6125, 0.3623, 0.6721], ["O", 0.9138, 0.7336, 0.5355], ["O", 0.3099, 0.0081, 0.9556], ["O", 0.7452, 0.0924, 0.702], ["O", 0.8464, 0.8625, 0.8397], ["Lu", 0.0825, 0.1286, 0.5452], ["O", 0.446, 0.3667, 0.8339], ["O", 0.3579, 0.4714, 0.6016], ["O", 0.133, 0.2039, 0.8029], ["O", 0.6529, 0.1332, 0.4728], ["Lu", 0.7346, 0.6212, 0.7225], ["O", 0.7223, 0.762, 0.5806], ["O", 0.8486, 0.0475, 0.8943], ["Si", 0.854, 0.7058, 0.58], ["O", 0.8302, 0.5478, 0.6734], ["Si", 0.2429, 0.3782, 0.6893], ["O", 0.9051, 0.235, 0.7406], ["Lu", 0.3619, 0.3444, 0.9064], ["O", 0.8074, 0.762, 0.7599], ["Lu", 0.1025, 0.7582, 0.5271], ["Lu", 0.4488, 0.4602, 0.772], ["Lu", 0.0527, 0.2385, 0.6358], ["Lu", 0.7578, 0.4232, 0.6293], ["O", 0.2745, 0.8068, 0.4975], ["Lu", 0.0188, 0.0938, 0.9204], ["Lu", 0.0086, 0.6138, 0.6475], ["O", 0.1647, 0.5739, 0.9701], ["O", 0.0741, 0.422, 0.8282], ["Lu", 0.0277, 0.4461, 0.565], ["O", 0.6529, 0.025, 0.9521], ["O", 0.5428, 0.5703, 0.7267], ["O", 0.5058, 0.4741, 0.9007], ["O", 0.5445, 0.4649, 0.5061], ["O", 0.2245, 0.4735, 0.896], ["O", 0.3998, 0.764, 0.9517], ["O", 0.2559, 0.3007, 0.6448], ["Lu", 0.696, 0.9277, 0.7404], ["O", 0.1562, 0.7356, 0.6577], ["O", 0.1769, 0.3237, 0.569], ["Lu", 0.9464, 0.4212, 0.7137], ["O", 0.3496, 0.3768, 0.9743], ["O", 0.9223, 0.0072, 0.7707], ["O", 0.2266, 0.8234, 0.5833], ["O", 0.523, 0.2323, 0.9438], ["O", 0.2788, 0.0208, 0.7287], ["O", 0.038, 0.9398, 0.5589], ["O", 0.1245, 0.3168, 0.7088], ["O", 0.4834, 0.822, 0.5785], ["Lu", 0.7222, 0.7109, 0.8245], ["Lu", 0.824, 0.0606, 0.8253], ["O", 0.1388, 0.0877, 0.6098], ["O", 0.0186, 0.8795, 0.4783], ["Si", 0.867, 0.1654, 0.6968], ["O", 0.6031, 0.5342, 0.8243], ["O", 0.2894, 0.5591, 0.7735], ["O", 0.3691, 0.3784, 0.7144], ["O", 0.6476, 0.7784, 0.6891], ["O", 0.4599, 0.1779, 0.7448], ["Si", 0.8596, 0.5735, 0.9044], ["Lu", 0.3504, 0.9064, 0.5426], ["Lu", 0.0647, 0.121, 0.7496], ["O", 0.4047, 0.0247, 0.799], ["Lu", 0.9752, 0.8272, 0.7766], ["O", 0.0576, 0.8547, 0.9453], ["O", 0.7344, 0.8451, 0.4894], ["O", 0.9337, 0.1005, 0.5028], ["Lu", 0.7933, 0.1965, 0.536], ["O", 0.5844, 0.7869, 0.7815], ["O", 0.834, 0.8884, 0.9743], ["O", 0.5923, 0.5414, 0.6154]]}, "structure_after_r2scan": {"lattice_angstrom": [[11.336, 0.0, 0.0], [0.0, 11.336, 0.0], [0.0, 0.0, 31.746]], "sites_fractional": [["Ga", 0.0304, 0.0107, 0.4514], ["Ga", 0.226, 0.2092, 0.4381], ["Ga", 0.0212, 0.5252, 0.4527], ["Ga", 0.2388, 0.7378, 0.4453], ["Ga", 0.5431, 0.0195, 0.455], ["Ga", 0.7372, 0.2315, 0.4395], ["Ga", 0.5442, 0.5116, 0.4517], ["Ga", 0.7362, 0.7366, 0.4435], ["As", 0.1224, 0.3747, 0.4061], ["As", 0.3924, 0.1194, 0.4051], ["As", 0.1389, 0.8814, 0.3996], ["As", 0.3883, 0.6202, 0.4084], ["As", 0.6265, 0.3748, 0.3992], ["As", 0.8853, 0.1165, 0.4025], ["As", 0.6219, 0.8763, 0.4017], ["As", 0.8882, 0.6316, 0.4031], ["Ga", 0.9978, 0.2489, 0.3576], ["Ga", 0.2593, 0.0025, 0.3563], ["Ga", 0.0076, 0.7578, 0.3573], ["Ga", 0.2559, 0.4994, 0.3604], ["Ga", 0.4996, 0.2522, 0.3565], ["Ga", 0.753, 0.9985, 0.3576], ["Ga", 0.4974, 0.7497, 0.3582], ["Ga", 0.7574, 0.5047, 0.3582], ["As", 0.125, 0.125, 0.3125], ["As", 0.375, 0.375, 0.3125], ["As", 0.125, 0.625, 0.3125], ["As", 0.375, 0.875, 0.3125], ["As", 0.625, 0.125, 0.3125], ["As", 0.875, 0.375, 0.3125], ["As", 0.625, 0.625, 0.3125], ["As", 0.875, 0.875, 0.3125], ["Ga", 0.0, 0.0, 0.2678], ["Ga", 0.25, 0.25, 0.2678], ["Ga", 0.0, 0.5, 0.2678], ["Ga", 0.25, 0.75, 0.2678], ["Ga", 0.5, 0.0, 0.2678], ["Ga", 0.75, 0.25, 0.2678], ["Ga", 0.5, 0.5, 0.2678], ["Ga", 0.75, 0.75, 0.2678], ["As", 0.125, 0.375, 0.2232], ["As", 0.375, 0.125, 0.2232], ["As", 0.125, 0.875, 0.2232], ["As", 0.375, 0.625, 0.2232], ["As", 0.625, 0.375, 0.2232], ["As", 0.875, 0.125, 0.2232], ["As", 0.625, 0.875, 0.2232], ["As", 0.875, 0.625, 0.2232], ["Ga", 0.0, 0.25, 0.1785], ["Ga", 0.25, 0.0, 0.1785], ["Ga", 0.0, 0.75, 0.1785], ["Ga", 0.25, 0.5, 0.1785], ["Ga", 0.5, 0.25, 0.1785], ["Ga", 0.75, 0.0, 0.1785], ["Ga", 0.5, 0.75, 0.1785], ["Ga", 0.75, 0.5, 0.1785], ["As", 0.125, 0.125, 0.1339], ["As", 0.375, 0.375, 0.1339], ["As", 0.125, 0.625, 0.1339], ["As", 0.375, 0.875, 0.1339], ["As", 0.625, 0.125, 0.1339], ["As", 0.875, 0.375, 0.1339], ["As", 0.625, 0.625, 0.1339], ["As", 0.875, 0.875, 0.1339], ["Ga", 0.9975, 0.001, 0.0903], ["Ga", 0.2422, 0.256, 0.09], ["Ga", 0.9934, 0.5063, 0.0863], ["Ga", 0.2446, 0.7533, 0.0887], ["Ga", 0.4938, 0.0046, 0.0894], ["Ga", 0.7427, 0.2564, 0.0881], ["Ga", 0.5033, 0.4981, 0.0891], ["Ga", 0.7487, 0.7497, 0.0878], ["As", 0.1044, 0.3643, 0.043], ["As", 0.375, 0.141, 0.0458], ["As", 0.122, 0.8849, 0.0435], ["As", 0.3661, 0.6138, 0.0475], ["As", 0.6286, 0.3869, 0.0376], ["As", 0.8544, 0.1127, 0.0473], ["As", 0.6047, 0.8653, 0.0456], ["As", 0.8747, 0.6394, 0.037], ["Ga", 0.9788, 0.2223, 0.0005], ["Ga", 0.2257, 0.0428, 0.0042], ["Ga", 0.9746, 0.7994, 0.9935], ["Ga", 0.256, 0.4711, 0.0052], ["Ga", 0.4777, 0.2778, 0.9973], ["Ga", 0.7385, 0.9752, 0.0026], ["Ga", 0.4942, 0.7239, 0.0013], ["Ga", 0.7265, 0.5422, 0.9906], ["O", 0.1135, 0.9546, 0.8848], ["Lu", 0.2745, 0.6411, 0.6147], ["O", 0.6814, 0.0485, 0.7864], ["O", 0.4118, 0.2484, 0.5755], ["Lu", 0.7947, 0.3796, 0.8146], ["O", 0.8597, 0.2497, 0.6626], ["Lu", 0.5033, 0.6484, 0.908], ["Lu", 0.0905, 0.889, 0.6204], ["Lu", 0.7664, 0.4775, 0.5127], ["O", 0.1632, 0.9453, 0.7957], ["O", 0.3351, 0.789, 0.7656], ["O", 0.7446, 0.0097, 0.5561], ["O", 0.6816, 0.5955, 0.4665], ["O", 0.8518, 0.5417, 0.5835], ["Lu", 0.717, 0.1811, 0.9199], ["O", 0.6194, 0.0609, 0.8735], ["Lu", 0.4762, 0.468, 0.6687], ["O", 0.0993, 0.1227, 0.9791], ["O", 0.6058, 0.6379, 0.9706], ["Lu", 0.8811, 0.908, 0.5196], ["O", 0.0774, 0.6995, 0.8201], ["O", 0.4861, 0.9604, 0.5055], ["O", 0.1193, 0.2097, 0.878], ["O", 0.9954, 0.0685, 0.6791], ["Lu", 0.2002, 0.6324, 0.7205], ["O", 0.8287, 0.4595, 0.7575], ["Lu", 0.4686, 0.0405, 0.9197], ["Lu", 0.2525, 0.8406, 0.9287], ["Lu", 0.4875, 0.7311, 0.7262], ["O", 0.008, 0.541, 0.9118], ["O", 0.8323, 0.5317, 0.8557], ["Si", 0.2305, 0.8832, 0.7573], ["Lu", 0.6377, 0.2127, 0.7228], ["O", 0.0113, 0.406, 0.634], ["Lu", 0.24, 0.053, 0.8475], ["Lu", 0.6255, 0.8795, 0.5413], ["O", 0.9253, 0.2373, 0.8298], ["O", 0.7886, 0.4963, 0.939], ["O", 0.6132, 0.7754, 0.8742], ["O", 0.9587, 0.4781, 0.5037], ["Si", 0.4241, 0.0236, 0.7484], ["O", 0.9567, 0.2296, 0.5718], ["O", 0.4232, 0.6619, 0.6642], ["Lu", 0.542, 0.1563, 0.8223], ["O", 0.7088, 0.3411, 0.5664], ["O", 0.6343, 0.301, 0.7802], ["Lu", 0.7514, 0.8891, 0.9085], ["O", 0.8475, 0.7093, 0.9039], ["O", 0.7906, 0.3163, 0.4848], ["O", 0.8887, 0.2181, 0.9508], ["Si", 0.3021, 0.3188, 0.5948], ["Si", 0.5685, 0.4139, 0.8575], ["Lu", 0.5841, 0.7105, 0.6271], ["Lu", 0.5274, 0.3948, 0.5655], ["O", 0.3626, 0.9158, 0.8782], ["O", 0.182, 0.6783, 0.8942], ["Si", 0.0704, 0.2715, 0.8338], ["O", 0.9321, 0.7482, 0.6181], ["O", 0.3917, 0.6582, 0.8524], ["Lu", 0.4539, 0.8181, 0.8292], ["O", 0.1566, 0.1127, 0.4769], ["Si", 0.1494, 0.5581, 0.9207], ["O", 0.1177, 0.5854, 0.5805], ["Lu", 0.2132, 0.568, 0.8325], ["O", 0.3831, 0.1584, 0.8751], ["O", 0.0365, 0.5628, 0.7156], ["O", 0.1269, 0.8169, 0.7317], ["O", 0.1347, 0.6294, 0.4711], ["O", 0.6663, 0.3078, 0.8657], ["O", 0.5113, 0.9303, 0.7254], ["Lu", 0.0201, 0.7841, 0.8797], ["O", 0.2428, 0.4925, 0.6745], ["O", 0.6194, 0.34, 0.6739], ["O", 0.9113, 0.7173, 0.5354], ["O", 0.3112, 0.0016, 0.9573], ["O", 0.7536, 0.0626, 0.7001], ["O", 0.8595, 0.8531, 0.8386], ["Lu", 0.0812, 0.1106, 0.5428], ["O", 0.4522, 0.3515, 0.835], ["O", 0.3592, 0.4542, 0.6009], ["O", 0.1423, 0.1842, 0.8007], ["O", 0.6539, 0.1259, 0.4732], ["Lu", 0.7411, 0.5969, 0.724], ["O", 0.7207, 0.742, 0.5817], ["O", 0.8497, 0.0471, 0.8918], ["Si", 0.8536, 0.6881, 0.5803], ["O", 0.833, 0.5245, 0.6735], ["Si", 0.2479, 0.3538, 0.6886], ["O", 0.9122, 0.2079, 0.7377], ["Lu", 0.3665, 0.329, 0.9066], ["O", 0.8157, 0.739, 0.761], ["Lu", 0.1025, 0.7419, 0.5274], ["Lu", 0.4539, 0.4336, 0.7717], ["Lu", 0.0583, 0.2169, 0.6338], ["Lu", 0.7597, 0.3993, 0.6299], ["O", 0.2721, 0.8011, 0.4982], ["Lu", 0.0183, 0.0985, 0.9183], ["Lu", 0.0087, 0.5925, 0.647], ["O", 0.1785, 0.5702, 0.9693], ["O", 0.0959, 0.4075, 0.8249], ["Lu", 0.0288, 0.427, 0.5641], ["O", 0.6568, 0.0139, 0.9524], ["O", 0.5505, 0.5448, 0.7278], ["O", 0.5139, 0.4585, 0.9019], ["O", 0.5435, 0.4569, 0.5063], ["O", 0.2316, 0.4615, 0.8961], ["O", 0.4112, 0.758, 0.9518], ["O", 0.2618, 0.2789, 0.6434], ["Lu", 0.7024, 0.9031, 0.7413], ["O", 0.1566, 0.7141, 0.6578], ["O", 0.1803, 0.3058, 0.5681], ["Lu", 0.951, 0.3951, 0.7122], ["O", 0.3531, 0.3684, 0.9743], ["O", 0.9351, 0.9877, 0.7686], ["O", 0.2247, 0.8034, 0.5834], ["O", 0.5226, 0.2197, 0.9441], ["O", 0.2857, 0.999, 0.7307], ["O", 0.0354, 0.922, 0.5589], ["O", 0.1296, 0.2897, 0.7071], ["O", 0.4809, 0.8059, 0.5807], ["Lu", 0.7334, 0.6959, 0.8279], ["Lu", 0.8389, 0.0488, 0.8221], ["O", 0.1469, 0.0685, 0.6064], ["O", 0.0177, 0.8648, 0.4777], ["Si", 0.8747, 0.1361, 0.6943], ["O", 0.618, 0.5149, 0.8257], ["O", 0.3018, 0.5427, 0.7716], ["O", 0.3725, 0.3528, 0.7144], ["O", 0.6515, 0.7552, 0.6908], ["O", 0.4716, 0.1553, 0.7435], ["Si", 0.8668, 0.5646, 0.9045], ["Lu", 0.349, 0.8958, 0.5451], ["Lu", 0.0779, 0.1001, 0.7471], ["O", 0.4147, 0.0079, 0.8001], ["Lu", 0.9821, 0.8071, 0.7785], ["O", 0.0651, 0.8088, 0.9468], ["O", 0.7284, 0.8311, 0.4903], ["O", 0.9315, 0.0843, 0.5011], ["Lu", 0.7908, 0.1813, 0.534], ["O", 0.5953, 0.7673, 0.7835], ["O", 0.8446, 0.8845, 0.9715], ["O", 0.5949, 0.5216, 0.617]]}, "definitions": "The barrier for holes is the channel's valence edge less the insulator's, and that for electrons is the insulator's conduction edge less the channel's. By our own rule, the glass's valence edge passes over one filled level for every 20 anions, which in oxides usually puts it 0.2 to 0.7 eV under the highest, and with nitrogen can put it further. Its conduction edge passes over up to as many empty levels that are spread over fewer than ten atoms.", "run_times": ["r²SCAN and HSE06 on the channel's crystal in our DFT code (8 atoms): 46 s on 16 vCPUs (Intel Xeon).", "melt, quench and vibrations of the glass with PET-MAD, 6 runs (104 atoms): 1,004 to 2,505 s each on 4 vCPUs (AMD EPYC, Intel Xeon).", "r²SCAN relaxation of the glass in our DFT code, 6 runs (104 atoms): 158 to 762 s each on 16 vCPUs (AMD EPYC, Intel Xeon).", "levels of the glass in our DFT code, once with HSE06 and twice with dielectric-dependent PBE0, 6 runs (104 atoms): 435 to 1,070 s each on 16 vCPUs (AMD EPYC, Intel Xeon).", "melt and quench of the insulator on the channel with PET-MAD, 10 runs (230 atoms): 577 to 2,145 s each on 16 vCPUs (AMD EPYC, Intel Xeon).", "r²SCAN relaxation of the stack in our DFT code, 10 runs (230 atoms): 329 to 894 s each on 16 vCPUs (AMD EPYC, Intel Xeon)."]}